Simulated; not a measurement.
{"formula": "CaNi2AsP", "space_group": "I4mm", "property": "Bader charges", "method": {"name": "r²SCAN, with Bader's analysis of the density", "program": "our DFT code", "known_error": "In our tests on over 100 crystals, our DFT code's and VASP's mean charges of an element differed by 0.01 e in the median, and by about 0.3 e at most, in perchlorates, where our DFT code's match a calculation with all the electrons."}, "notes": ["A Bader charge is not an oxidation state: in a salt it's usually smaller, and in an alloy it also counts how the atoms share the space.", "Our own script averages the atoms' charges, and gives any maximum of the density on a bond between two like atoms of a non-metal or metalloid to those atoms.", "Electrons between the atoms, as in an electride, count as an atom's unless the density has a maximum there."], "structure": {"cell": {"a": 3.961, "c": 9.684}, "sites": [["Ca", "2a", 0, 0, 0], ["Ni", "4b", 0, 0.5, 0.2418], ["As", "2a", 0, 0, 0.3746], ["P", "2a", 0, 0, 0.6323]], "relaxed_in": "r²SCAN", "starting_structure": "a calculated one from the Open Quantum Materials Database"}, "values": {"mean_charges_e": {"Ca": 1.39, "Ni": -0.01, "As": -0.65, "P": -0.72}, "mean_basin_volumes_Å3": {"Ca": 12.5, "Ni": 12.6, "As": 20.1, "P": 18.1}}, "ground_state": {"method": "r²SCAN", "program": "our DFT code", "energy_above_hull_meV_per_atom": 29, "magnetic_order": "none"}, "run_times": {"this_property": ["Our DFT code, r²SCAN single point with Bader charges (5 atoms, 1,125 k-points): 15 s on 4 vCPUs (AMD EPYC)."]}}